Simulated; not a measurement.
{"material": "amorphous SiO₂/largely crystalline HfO₂ with an oxide layer of 75% Tl and 25% Lu", "family": "dipole layers between amorphous silica and largely crystalline hafnia", "design": {"dopant": "Tl", "codopant": "Lu", "share": 25}, "added_cations_1e14_per_cm2": {"Lu": 1.81, "Tl": 5.44}, "method": "Learned potentials made this structure. NEP89 quenched the two films, and PET-MAD relaxed them, and then, with every mass set to 25 u, melted the middle of the stack at 5000 K, held it at 3200 K for 4.5 ps, cooled it to 1400 K in 9 ps and then to 100 K, and relaxed it. r²SCAN at 500 eV (PAW, Γ point, dipole correction) then relaxed it for up to 12 steps, towards 0.12 eV/Å. Atoms tagged 0 stayed where the potentials put them, and those tagged 2 moved as one body. The undoped stacks' and crystalline oxides' values were calculated beforehand in the DFT code, with the same PAW files. A threshold shift is the vacuum step of a blank, which is the same stack with a layer of HfO₂, less this stack's.", "check_against_measurements": "This method missed its check: for six elements, differences between mean shifts were 0.32 V off, where 0.25 was allowed and predicting no change gives 0.44. That supports a large change's direction, and not its size. The other quantities are unchecked. No measured shift was compared for Lu. No measured shift was compared for Tl.", "limits": "There is no silicon channel, gate metal or fixed charge, and the layer was put at the interface by hand. The potentials have no explicit long-range electrostatics. PET-MAD's energies favour large dipoles more than r²SCAN's do, so it probably exaggerates differences between layers. The slab's free faces can set its gap. The melt's height is fixed by an assumed volume for each oxide, which the added thickness mostly repeats.", "note": "This is one small glass. Its step scatters from glass to glass by 0.6 to 1.2 V, depending on the layer, so only the mean of many is a prediction. A state's shares are as the DFT code divides it among the atoms, and another division would give other shares.", "zero_of_the_shifts": "The blank only adds HfO₂ to HfO₂, which should shift nothing, yet its vacuum step lies 0.26 ± 0.05 V from that of the stack with no layer, for an unknown cause. So the zero of these shifts is unsure by about that much, and those from the blank were mostly more negative than the measured ones.", "threshold_shift_of_all_cells_V": {"mean": -0.872, "standard_error": 0.071, "cells": 125, "mean_from_the_stack_with_no_layer": -0.607}, "r2SCAN": {"vacuum_step_hafnia_less_silica_eV": -1.39, "slab_gap_eV": 3.177, "highest_filled_state_shares": {"O": 0.64, "Si": 0.02, "Hf": 0.01, "Tl": 0.32, "Lu": 0.0}, "lowest_empty_state_shares": {"O": 0.31, "Si": 0.01, "Hf": 0.1, "Tl": 0.56, "Lu": 0.01}, "threshold_shift_V": -0.255, "largest_force_left_eV_per_angstrom": 0.068, "dopants": {"Lu": {"effective_coordination_number": 6.13, "oxygen_bond_angstrom": 2.23, "share_of_its_oxygens_on_Si": 0.0, "share_of_its_oxygens_on_Hf": 1.0}, "Tl": {"effective_coordination_number": 2.64, "oxygen_bond_angstrom": 2.554, "share_of_its_oxygens_on_Si": 0.46, "share_of_its_oxygens_on_Hf": 0.69}}, "Si_O_Si_bridges": 45, "oxygens_on_one_Si": 6, "O_O_bonds": 0}, "structure_from_the_learned_potentials": {"cell_angstrom": [10.5, 10.5, 29.0], "elements": "O Si Si O O Si Si O O Si O O Si O O O O O Si O O O O O O O O O Si O O Si O O O Si Si O O O Si O O O Si O O Si O O Si Si Si O Si O O O O Si O O Si Si Si O Si Si O O O O O O Hf O Hf Hf O O O O Hf Hf O Hf O O O O O O Hf Hf O O Hf Hf O O Hf O O Hf Hf O O O O Hf Hf O O Hf O O Hf O O O O O Hf O O Hf O Hf O Hf O O O O Hf O O O Hf O O O O Hf Tl Tl Tl O O Tl Lu O Tl O O Tl O Lu", "tags": "01110100000101101000111101010101000000001111011110100011100101011101100111221122212122111222121122112212222111121121112212121211122222121122112111111111111111", "positions_angstrom": [[0.079, 10.281, 7.602], [9.942, 3.664, 10.716], [6.607, 5.667, 10.906], [0.783, 3.592, 9.749], [1.404, 2.57, 7.399], [7.134, 3.24, 9.082], [5.028, 10.358, 6.967], [2.867, 2.865, 5.288], [10.083, 4.404, 7.622], [9.795, 4.608, 6.011], [2.537, 8.238, 8.371], [8.644, 3.408, 9.76], [1.362, 2.436, 5.777], [8.774, 8.48, 11.555], [3.678, 1.585, 13.144], [9.0, 10.304, 5.443], [6.87, 7.205, 10.275], [5.268, 10.115, 8.546], [1.043, 3.939, 8.198], [8.203, 4.44, 5.66], [8.51, 9.202, 9.106], [7.675, 5.233, 11.975], [3.692, 3.316, 11.15], [0.549, 8.878, 10.072], [4.459, 1.349, 6.663], [0.092, 10.235, 12.207], [0.972, 0.906, 5.387], [5.128, 5.572, 11.71], [0.024, 10.211, 5.965], [1.89, 1.3, 11.123], [4.045, 9.175, 6.434], [4.52, 2.303, 16.289], [6.815, 3.069, 7.443], [0.403, 8.743, 5.444], [2.076, 5.134, 7.804], [9.358, 0.05, 8.655], [3.682, 5.298, 8.025], [0.218, 3.483, 5.25], [10.279, 6.094, 5.561], [7.656, 1.917, 5.324], [3.762, 4.928, 11.119], [0.606, 7.47, 12.292], [10.297, 5.005, 11.585], [3.208, 3.302, 16.325], [0.621, 7.326, 6.184], [3.798, 5.45, 9.604], [5.755, 2.733, 15.436], [5.702, 0.438, 9.894], [6.602, 9.858, 10.738], [2.228, 7.192, 5.973], [10.368, 8.735, 11.557], [4.264, 2.882, 6.134], [7.805, 0.562, 6.188], [8.265, 0.832, 7.734], [0.315, 1.074, 11.254], [6.501, 1.852, 9.685], [6.437, 4.615, 9.62], [6.435, 10.212, 6.184], [4.238, 3.925, 7.392], [1.005, 6.073, 11.499], [4.31, 6.599, 7.272], [1.194, 6.461, 9.945], [3.308, 7.849, 6.982], [3.391, 1.758, 11.591], [1.134, 7.776, 9.022], [9.971, 0.85, 9.887], [7.058, 3.302, 5.872], [7.636, 8.64, 10.38], [2.473, 5.521, 11.962], [5.545, 3.432, 5.255], [0.199, 7.421, 7.768], [10.086, 2.427, 11.812], [1.727, 7.136, 19.608], [1.845, 7.171, 16.552], [4.284, 3.83, 22.224], [0.402, 3.833, 23.698], [5.952, 9.052, 19.602], [0.235, 6.057, 16.302], [5.7, 5.585, 21.741], [3.17, 5.58, 21.936], [2.844, 0.329, 23.747], [4.675, 9.094, 17.94], [6.948, 2.079, 23.324], [0.596, 5.481, 19.658], [8.421, 5.581, 21.936], [6.949, 9.079, 23.325], [0.82, 1.608, 14.998], [2.117, 9.526, 18.611], [9.11, 7.203, 16.136], [8.093, 7.329, 23.748], [5.653, 3.833, 23.696], [5.697, 2.083, 21.739], [3.216, 3.81, 18.522], [1.699, 9.078, 23.326], [4.755, 2.32, 17.994], [7.033, 3.905, 19.724], [1.699, 5.579, 23.327], [4.285, 7.331, 22.226], [1.432, 4.645, 17.746], [9.726, 7.305, 20.107], [1.698, 2.08, 23.324], [0.403, 0.333, 23.698], [4.371, 0.799, 10.709], [9.536, 3.83, 22.224], [9.535, 7.332, 22.225], [0.402, 7.335, 23.7], [0.448, 2.084, 21.741], [9.765, 3.798, 19.994], [10.061, 0.348, 20.084], [8.434, 7.374, 18.097], [5.89, 5.64, 19.507], [3.171, 9.079, 21.936], [1.857, 3.884, 20.066], [1.036, 3.226, 16.026], [8.094, 0.329, 23.747], [1.241, 4.866, 14.924], [8.581, 0.333, 18.528], [4.556, 3.768, 20.104], [2.843, 7.327, 23.749], [3.17, 2.082, 21.935], [9.774, 9.105, 18.166], [8.42, 9.081, 21.936], [3.525, 0.324, 18.235], [2.845, 3.829, 23.75], [4.274, 5.533, 18.177], [9.534, 0.331, 22.223], [4.56, 0.391, 19.975], [6.089, 2.16, 19.63], [7.179, 0.309, 19.989], [4.284, 0.331, 22.223], [5.652, 0.334, 23.697], [0.45, 5.585, 21.742], [8.421, 2.081, 21.934], [5.652, 7.334, 23.7], [0.538, 8.857, 19.66], [0.449, 9.084, 21.74], [2.192, 1.862, 18.488], [7.301, 9.262, 17.888], [6.949, 5.579, 23.326], [5.699, 9.083, 21.741], [4.576, 7.418, 20.064], [7.065, 7.391, 19.716], [8.095, 3.829, 23.749], [0.568, 2.227, 19.646], [7.417, 5.66, 14.306], [6.105, 2.426, 13.122], [3.407, 5.863, 14.843], [3.998, 0.738, 16.25], [7.167, 5.717, 17.859], [5.997, 9.425, 15.769], [8.484, 3.848, 18.022], [9.951, 1.929, 18.005], [9.125, 1.177, 14.593], [9.796, 5.808, 18.148], [7.388, 1.909, 18.017], [2.416, 10.322, 14.313], [9.688, 4.033, 16.188], [3.221, 7.466, 18.177]]}, "structure_after_r2SCAN": {"cell_angstrom": [10.5, 10.5, 29.0], "elements": "O Si Si O O Si Si O O Si O O Si O O O O O Si O O O O O O O O O Si O O Si O O O Si Si O O O Si O O O Si O O Si O O Si Si Si O Si O O O O Si O O Si Si Si O Si Si O O O O O O Hf O Hf Hf O O O O Hf Hf O Hf O O O O O O Hf Hf O O Hf Hf O O Hf O O Hf Hf O O O O Hf Hf O O Hf O O Hf O O O O O Hf O O Hf O Hf O Hf O O O O Hf O O O Hf O O O O Hf Tl Tl Tl O O Tl Lu O Tl O O Tl O Lu", "tags": "01110100000101101000111101010101000000001111011110100011100101011101100111221122212122111222121122112212222111121121112212121211122222121122112111111111111111", "positions_angstrom": [[0.079, 10.281, 7.602], [9.944, 3.682, 10.716], [6.628, 5.612, 10.922], [0.782, 3.602, 9.749], [1.404, 2.57, 7.399], [7.143, 3.226, 9.078], [5.028, 10.358, 6.967], [2.867, 2.865, 5.288], [10.083, 4.404, 7.622], [9.795, 4.608, 6.011], [2.537, 8.238, 8.371], [8.655, 3.401, 9.75], [1.362, 2.436, 5.777], [8.809, 8.524, 11.576], [3.815, 1.803, 13.064], [9.0, 10.304, 5.443], [6.96, 7.159, 10.348], [5.268, 10.115, 8.546], [1.043, 3.939, 8.198], [8.203, 4.44, 5.66], [8.517, 9.2, 9.114], [7.633, 5.03, 11.991], [3.706, 3.353, 10.957], [0.562, 8.89, 10.07], [4.459, 1.349, 6.663], [0.15, 10.267, 12.206], [0.972, 0.906, 5.387], [5.139, 5.568, 11.693], [0.024, 10.211, 5.965], [1.924, 1.352, 11.139], [4.045, 9.175, 6.434], [4.789, 3.259, 15.987], [6.815, 3.069, 7.443], [0.403, 8.743, 5.444], [2.076, 5.134, 7.804], [9.358, 0.05, 8.655], [3.682, 5.298, 8.025], [0.218, 3.483, 5.25], [10.279, 6.094, 5.561], [7.656, 1.917, 5.324], [3.773, 4.957, 11.07], [0.632, 7.494, 12.301], [10.295, 5.024, 11.59], [3.422, 4.179, 16.087], [0.621, 7.326, 6.184], [3.82, 5.548, 9.583], [5.92, 3.776, 15.029], [5.714, 0.423, 9.894], [6.6, 9.826, 10.737], [2.228, 7.192, 5.973], [10.408, 8.768, 11.568], [4.264, 2.882, 6.134], [7.805, 0.562, 6.188], [8.265, 0.832, 7.734], [0.353, 1.092, 11.235], [6.529, 1.828, 9.677], [6.44, 4.6, 9.608], [6.435, 10.212, 6.184], [4.238, 3.925, 7.392], [1.02, 6.085, 11.517], [4.31, 6.599, 7.272], [1.178, 6.466, 9.955], [3.308, 7.849, 6.982], [3.447, 1.837, 11.527], [1.134, 7.776, 9.026], [9.993, 0.85, 9.88], [7.058, 3.302, 5.872], [7.668, 8.63, 10.402], [2.494, 5.522, 11.93], [5.545, 3.432, 5.255], [0.199, 7.421, 7.768], [10.096, 2.432, 11.8], [2.091, 8.133, 19.324], [2.187, 8.021, 16.311], [4.663, 4.836, 21.942], [0.781, 4.839, 23.416], [6.337, 10.045, 19.326], [0.549, 6.983, 15.993], [6.079, 6.591, 21.459], [3.549, 6.586, 21.654], [3.223, 1.335, 23.465], [5.061, 10.064, 17.67], [7.327, 3.085, 23.042], [0.962, 6.491, 19.379], [8.8, 6.586, 21.654], [7.328, 10.085, 23.042], [1.022, 2.436, 14.836], [2.49, 10.496, 18.312], [9.455, 8.193, 15.853], [8.472, 8.335, 23.466], [6.032, 4.839, 23.414], [6.076, 3.089, 21.457], [3.557, 4.777, 18.241], [2.078, 10.084, 23.044], [5.128, 3.318, 17.67], [7.374, 4.918, 19.48], [2.078, 6.585, 23.045], [4.664, 8.336, 21.943], [1.676, 5.492, 17.508], [10.099, 8.322, 19.823], [2.078, 3.085, 23.042], [0.782, 1.339, 23.416], [4.38, 0.802, 10.688], [9.915, 4.836, 21.942], [9.914, 8.338, 21.942], [0.781, 8.341, 23.418], [0.827, 3.09, 21.459], [10.123, 4.813, 19.728], [10.428, 1.372, 19.781], [8.802, 8.388, 17.789], [6.229, 6.644, 19.222], [3.55, 10.085, 21.654], [2.234, 4.909, 19.814], [1.172, 4.075, 15.858], [8.473, 1.335, 23.465], [1.481, 5.687, 14.687], [8.946, 1.338, 18.241], [4.912, 4.738, 19.81], [3.222, 8.333, 23.467], [3.549, 3.088, 21.653], [10.154, 10.113, 17.872], [8.8, 10.087, 21.654], [3.912, 1.284, 17.97], [3.224, 4.835, 23.468], [4.6, 6.505, 17.888], [9.913, 1.337, 21.941], [4.958, 1.387, 19.694], [6.444, 3.166, 19.348], [7.571, 1.308, 19.706], [4.663, 1.337, 21.941], [6.031, 1.34, 23.415], [0.829, 6.591, 21.46], [8.8, 3.087, 21.652], [6.031, 8.339, 23.418], [0.906, 9.861, 19.374], [0.828, 10.089, 21.458], [2.615, 2.801, 18.365], [7.677, 10.278, 17.607], [7.328, 6.585, 23.044], [6.078, 10.089, 21.459], [4.946, 8.406, 19.783], [7.436, 8.385, 19.426], [8.474, 4.835, 23.467], [0.948, 3.255, 19.374], [7.673, 5.976, 14.333], [6.399, 2.676, 12.93], [3.718, 6.527, 14.574], [4.357, 1.672, 15.988], [7.504, 6.715, 17.58], [6.304, 10.246, 15.441], [8.835, 4.893, 17.817], [10.407, 2.973, 17.662], [9.487, 1.537, 14.563], [10.152, 6.822, 17.867], [7.784, 2.939, 17.762], [2.501, 10.943, 14.488], [9.874, 5.018, 15.905], [3.578, 8.454, 17.887]]}, "run_times": ["melt and quench of 2 cells with the learned potential PET-MAD, 64 runs (158 atoms): 1,978 to 5,809 s each on 4 vCPUs (AMD EPYC, Intel Xeon).", "r²SCAN relaxation, 126 runs (158 atoms): 113 to 1,008 s each on 16 vCPUs (AMD EPYC, Intel Xeon).", "HSE06 single point, 3 runs (158 atoms): 393 to 486 s each on 16 vCPUs (AMD EPYC)."]}